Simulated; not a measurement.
{"formula": "Tl4SiS4", "space_group": "Cc", "property": "spin–orbit splittings at the band edges", "method": {"name": "r²SCAN with spin–orbit coupling", "program": "dft", "known_error": "In our tests on 11 semiconductors with no atom heavier than tellurium, r²SCAN's split-off energies were typically 5% under the measured ones (in Carrier and Wei, arXiv:cond-mat/0403409), while its gaps are usually too narrow, and its spin splittings have had only one test against measurement (Sakano et al., arXiv:1205.3005)."}, "notes": ["The bands, and so the gap, were made self-consistent with spin–orbit coupling, with no atom moved.", "Coordinates of k are in the reciprocal axes of the conventional cell.", "The remaining notes are on the crystal's structure and ground state.", "The gap in r²SCAN+rVV10 is typically 20 to 30% too narrow, by our tests.", "With spin–orbit coupling a gap in r²SCAN+rVV10 is usually too narrow, so it needn't be nearer the real one than the gap without."], "structure": {"cell": {"a": 12.526, "b": 11.184, "c": 7.513, "beta": 112.79}, "sites": [["Tl", "4a", 0, -0.0022, 0], ["Tl", "4a", 0.0902, 0.2909, 0.4738], ["Tl", "4a", 0.1625, 0.374, 0.9953], ["Tl", "4a", 0.2967, 0.1133, 0.9042], ["Si", "4a", 0.3731, 0.2102, 0.4487], ["S", "4a", 0.2066, 0.1475, 0.2644], ["S", "4a", 0.3523, 0.3484, 0.6271], ["S", "4a", 0.456, 0.2779, 0.2709], ["S", "4a", 0.4693, 0.0641, 0.6211]], "relaxed_in": "r²SCAN+rVV10", "starting_structure": "a calculated one from the Materials Project"}, "values": {"r²SCAN_gap_without_the_coupling_eV": 2.14, "r²SCAN_gap_with_the_coupling_eV": 1.87, "valence_top_at": "near k = (0, 0.92, 0)", "conduction_bottom_at": "near k = (0.25, 0, −0.08)", "valence_spin_splitting_meV": 10, "valence_spin_splitting_coefficient_α_eV_Å": 0.11, "conduction_spin_splitting_meV": 77}, "measured": ["Measured on Tl4SiS4 (phase not stated): band gap 2.2 eV."], "ground_state": {"method": "r²SCAN+rVV10", "program": "dft", "energy_above_hull_meV_per_atom": 0, "magnetic_order": "none"}, "notes_on_the_results": {"notes": ["Without the coupling, neither edge is a threefold level that lies clear of the other bands, so no split-off energy is given.", "Spins at the valence edge: the band's two branches lie 10 meV apart. The edge lies 0.047 Å⁻¹ from the zone-boundary point k = (1, 0, 0), where time reversal makes them meet, and under 1 meV higher than the band there. Near that point they part by 2αk, with a linear coefficient α of 0.11 eV Å along [0 1 0], 0.07 along [3 0 1], and next to nothing at right angles to both. The spins mix Rashba's pattern with Dresselhaus's. Their component along any one axis makes up at most 74% of their squared length, with each direction of k weighted by its splitting squared. Rashba's pattern makes up 27% of the spins' squared length, with the same weights.", "Spins at the conduction edge: the band's two branches lie 77 meV apart. The edge lies 0.127 Å⁻¹ from Γ, where time reversal makes them meet, and 103 meV lower than the band there. That is more than the splitting, so the edge has been moved by something else, and no linear coefficient describes it. Close to Γ the band's branches part by 2αk, with α of 0.88 eV Å roughly along [1 0 0], 0.67 along [0 1 0], and next to nothing at right angles to both, which doesn't count as the edge's."]}, "run_times": {"this_property": ["r²SCAN single point (18 atoms, 24 k-points): 22 s on 4 vCPUs (AMD EPYC).", "r²SCAN single point (18 atoms, 80 k-points): 15 s on 16 vCPUs (AMD EPYC).", "r²SCAN single point with band energies, 3 runs (18 atoms, 24 k-points): from 13 s (bands at 27 k-points) to 25 s (bands at 68 k-points) on 16 vCPUs (AMD EPYC), summing to 58 s.", "r²SCAN+SOC single point with band energies (18 atoms, 24 k-points, with a search for the band edges over many further k-points): 1.9 min on 16 vCPUs (AMD EPYC).", "Together these used 51 vCPU-minutes."]}}